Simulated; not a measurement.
{"formula": "MgGaBr3", "space_group": "Pnma", "property": "effective masses", "method": {"name": "r²SCAN+rVV10 without spin–orbit coupling or phonons, as the bare bands' conductivity masses, averaged over each edge's carriers at 300 K", "program": "The DFT code and BoltzTraP2 26.3.1", "known_error": "In our tests against HSE06 with spin–orbit coupling, r²SCAN's mean masses were 8% off for the electrons of 12 semiconductors and 13% off for the holes of nine, which were mostly too light."}, "notes": ["A carrier's mass is the harmonic mean over directions.", "The distance to the next band is the least at one k-point, among the states within 0.1 eV of the edge.", "Coordinates of k are in the reciprocal axes of the conventional cell.", "The remaining notes are on the crystal's structure and ground state.", "The gap of a halide in r²SCAN+rVV10 is typically 25 to 35% too narrow, by our tests."], "values": {"electron_mass_mₑ": 0.85, "electron_masses_by_direction_mₑ": {"along b": 0.57, "along a": 0.59, "along c": 16}, "electron_density_of_states_mass_mₑ": 1.8, "effective_density_of_conduction_states_at_300_K_per_cm3": 6.1e+19, "conduction_bottom_at": "zone-boundary point k = (0, 0.5, 0)", "distance_to_the_next_conduction_band_eV": 0.0, "hole_mass_mₑ": 1.5, "hole_masses_by_direction_mₑ": {"along a": 0.92, "along b": 1.5, "along c": 4.7}, "hole_density_of_states_mass_mₑ": 2.1, "effective_density_of_valence_states_at_300_K_per_cm3": 7.9e+19, "valence_top_at": "Γ", "distance_to_the_next_valence_band_eV": 0.0}, "structure": {"cell": {"a": 9.46, "b": 3.89, "c": 14.829}, "sites": [["Mg", "4c", 0.162, 0.25, 0.0528], ["Ga", "4c", 0.0071, 0.25, 0.6715], ["Br", "4c", 0.0197, 0.25, 0.8955], ["Br", "4c", 0.1707, 0.25, 0.4948], ["Br", "4c", 0.279, 0.25, 0.2126]], "relaxed_in": "r²SCAN+rVV10", "starting_structure": "a calculated one from the Alexandria database"}, "ground_state": {"method": "r²SCAN+rVV10", "program": "dft", "energy_above_hull_meV_per_atom": 54, "magnetic_order": "none"}, "notes_on_the_results": {"notes": ["Two bands meet at the conduction bottom, to within 5 meV."]}, "run_times": {"this_property": ["r²SCAN+rVV10 single point with band energies, 6 runs (20 atoms, 20 k-points): from 12 s (bands at 28 k-points) to 58 s (bands at 320 k-points) on 16 vCPUs (Intel Xeon), summing to 3.5 min.", "r²SCAN+rVV10 single point with band energies (20 atoms, 20 k-points, bands at 2 k-points): 16 s on 4 vCPUs (Intel Xeon).", "BoltzTraP2, band interpolation and Boltzmann transport (20 atoms, 6 bands, 487 irreducible k-points): 10 s on 4 vCPUs (AMD EPYC).", "Together these used 57 vCPU-minutes."]}}